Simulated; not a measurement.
{"formula": "Pd3Pt", "space_group": "Cmmm", "property": "relaxed structure and formation energy", "method": {"name": "r²SCAN", "program": "dft", "known_error": "On alloys and other crystals with few anions or none in our tests, it missed measured formation enthalpies by 0.05 eV per atom and volumes by 1.5% on average. Its competing phases and elements may have used any of our builds. Put on one zero, their energies agreed within 0.13 meV per atom in nine of ten, but about one magnetic run in fifty ended in another state."}, "notes": ["A learned potential took the relaxation's first steps, and DFT finished it. No distortion of lower symmetry was looked for, except any that an order of spins or orbitals brings, so the crystal may be unstable against one.", "The values with spin–orbit coupling rest on a further run, with no atom moved and the spins started along c. All the others leave it out.", "The hull is built from a list of measured and predicted phases of these elements, in the same method. Most of those were relaxed by a learned potential and then loosely by DFT, which in a few left the potential's cell as it was.", "In our tests the cohesive energies of 22 transition metals missed by 0.4 eV per atom on average, and a compound carries its elements' errors in proportion.", "The states at the Fermi level are averaged over about 0.1 eV.", "A label such as Pd1 counts that element's sites, in the structure's order.", "The formation energy is relative to fcc Pd (ferromagnetic in r²SCAN, unlike the real metal; the moments lower that metal by about 10 meV per Pd atom) and fcc Pt.", "The magnetic orders were compared without spin–orbit coupling, which is strong on Pt, and can change which is lowest."], "caution": "Some of these results are doubtful; see the notes after them.", "structure": {"cell": {"a": 5.54, "b": 7.861, "c": 2.76}, "sites": [["Pd", "2a", 0, 0, 0], ["Pd", "4f", 0.25, 0.25, 0.5], ["Pt", "2b", 0.5, 0, 0]], "relaxed_in": "r²SCAN", "before_relaxation": {"source": "a calculated one, made by putting other elements into a structure from the Materials Project or the Crystallography Open Database and relaxing it with the learned potential PET-OMat", "space_group": "Cmmm", "cell": {"a": 5.585, "b": 7.825, "c": 2.805}, "sites": [["Pd", "2a", 0, 0, 0], ["Pd", "4f", 0.25, 0.25, 0.5], ["Pt", "2b", 0.5, 0, 0]]}}, "values": {"formation_energy_eV_per_atom": -0.026, "energy_above_hull_meV_per_atom": 0, "cohesive_energy_eV_per_atom": 4.52, "band_gap_eV": 0.0, "states_at_fermi_level_per_eV_per_atom": 1.46, "unenhanced_sommerfeld_coefficient_mJ_per_K2_per_mol_of_atoms": 3.43, "density_g_per_cm3": 14.21, "volume_Å3_per_atom": 15.02, "magnetic_order": "ferromagnetic", "kind_of_order_is_decided_in_this_method": true, "net_moment_μB_per_formula_unit": 1.6, "formation_energy_with_spin_orbit_eV_per_atom": -0.03, "band_gap_with_spin_orbit_eV": 0.0, "states_at_fermi_level_with_spin_orbit_per_eV_per_atom": 1.65, "dimensions_of_bonding": 3, "is_polar": false, "nearest_neighbours_Å": {"Pd–Pd": 2.76, "Pt–Pt": 2.76}, "neighbours": {"Pd1": "10 Pd (2 at 2.76 and 8 at 2.77 Å) and 2 Pt at 2.77 Å [cuboctahedron]", "Pd2": "8 Pd (2 at 2.76 and 6 at 2.77 Å) and 4 Pt at 2.77 Å [cuboctahedron]", "Pt": "2 Pt at 2.76 Å and 10 Pd at 2.77 Å [cuboctahedron]"}, "lowest_mixture_of_other_formulas": [{"formula": "Pd7Pt", "space_group": "Fm-3m", "share_of_atoms": 0.5, "formation_energy_eV_per_atom": -0.015, "structure_is_from": "Alexandria"}, {"formula": "Pd5Pt3", "space_group": "R-3m", "share_of_atoms": 0.5, "formation_energy_eV_per_atom": -0.035, "structure_is_from": "Alexandria"}], "energy_above_that_mixture_meV_per_atom": -1}, "notes_on_the_results": {"notes": ["Another structure of this formula, one built by analogy with a form of Ni₃Pt, in space group Pm-3m, lies 5 meV per atom above the crystal, which counts as a tie, and has nearly the same volume.", "The relaxed crystal is itself among the listed phases, one built by analogy with a form of LiPd₃.", "DFT often gives a metal weak moments that the real one lacks, so this one's may not be real.", "Spin–orbit coupling's change in the states at the Fermi level is so large that it may come from a sharp peak in the density of states, and is then unreliable."]}, "run_times": {"relaxation_and_ground_state": ["The learned potential PET-MAD, first guess at the structure, which DFT may not use (4 atoms): 13 s on 4 vCPUs (AMD EPYC).", "r²SCAN single point, 12 runs: from 5 s (4 atoms, 128 k-points, spin-polarised) to 25 s (8 atoms, 384 k-points, spin-polarised, light settings) on 4 vCPUs (AMD EPYC), summing to 3.1 min.", "r²SCAN single point, 5 runs (8 atoms, spin-polarised, light settings): from 7 s (7×7×7 k-mesh) to 17 s (384 k-points) on 16 vCPUs, summing to 51 s.", "r²SCAN relaxation, 3 runs (4 atoms): from 11 s (600 k-points, spin-polarised, 5 steps) to 30 s (3,456 k-points, spin-polarised, 4 steps) on 16 vCPUs, summing to 59 s.", "r²SCAN relaxation (4 atoms, 600 k-points, 6 steps): 12 s on 4 vCPUs (AMD EPYC).", "r²SCAN single point, 4 runs (4 atoms, 686 k-points, spin-polarised, light settings): 16 to 23 s each on 4 vCPUs (AMD EPYC), summing to 76 s.", "r²SCAN single point with band energies (4 atoms, 3,456 k-points, bands at 520 k-points, spin-polarised): 17 s on 16 vCPUs (AMD EPYC).", "r²SCAN single point with density of states (4 atoms, 2,662 k-points, spin-polarised): 12 s on 16 vCPUs (AMD EPYC).", "r²SCAN+SOC single point with density of states (4 atoms, 2,662 k-points): 2.1 min on 16 vCPUs (AMD EPYC).", "Together these used 89 vCPU-minutes."]}}